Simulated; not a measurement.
{"formula": "Cs2KErF6", "space_group": "I4/m", "property": "band gap", "method": {"name": "HSE06, without phonons or spin–orbit coupling", "program": "our DFT code"}, "notes": ["Real 4f levels can lie within the gap, and absorb light below it.", "Coordinates of k are in the reciprocal axes of the conventional cell.", "The remaining notes are on the crystal's structure and ground state.", "Er is calculated as trivalent, with its 4f electrons held in the core, so their moment and levels are left out. Its PAW file is pslibrary's, regenerated with an added f projector that was set by agreement with VASP."], "values": {"band_gap_eV": 8.8, "gap_type": "indirect", "valence_top_at": "zone-boundary point k = (0, 0, 1)", "conduction_bottom_at": "Γ", "least_direct_gap_eV": 8.84, "least_direct_gap_at": "Γ"}, "structure": {"cell": {"a": 6.617, "c": 9.44}, "sites": [["Cs", "4d", 0, 0.5, 0.25], ["K", "2a", 0, 0, 0], ["Er", "2b", 0, 0, 0.5], ["F", "4e", 0, 0, 0.2729], ["F", "8h", 0.2426, 0.3036, 0]], "relaxed_in": "r²SCAN", "starting_structure": "a calculated one from the Open Quantum Materials Database"}, "ground_state": {"method": "r²SCAN", "program": "our DFT code", "energy_above_hull_meV_per_atom": 0, "band_gap_eV": 7.59, "magnetic_order_without_4f_moments": "none"}, "notes_on_the_results": {"notes": ["The remaining notes are on the crystal's structure and ground state.", "The crystal's relaxation began in space group P-1 with 10 atoms in the primitive cell, and ended within 0.03 Å of the higher symmetry of space group I4/m."], "on_the_method": {"known_error": "In our tests on 19 halides to which it gave over 6 eV, HSE06 was 2 eV narrower than the measured gap on average."}}, "run_times": {"this_property": ["Our DFT code, HSE06 single point with band energies (10 atoms, 3×3×3 k-mesh, bands at 8 k-points): 78 s on 16 vCPUs (Intel Xeon)."]}}